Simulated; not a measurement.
{"formula": "PaSi2", "space_group": "P6/mmm", "property": "plasma frequency and Fermi velocity", "method": {"name": "r²SCAN", "program": "The DFT code and BoltzTraP2 26.3.1", "known_error": "In our tests on 28 metals, its plasma frequencies missed the measured ones by 13% in the median and were mostly too high, most of all in the magnets Fe and FeSn, at 1.7 and 2.6 times the measured."}, "notes": ["BoltzTraP2 interpolated the bands from 1734 irreducible k-points. The sums over the Fermi surface are at 300 K, without spin–orbit coupling. The plasma frequency is Drude's, unscreened. All electrons are taken to have one mean free path λ, which isn't calculated. Correlations that make electrons heavier are left out.", "In reality an actinide's 5f bands are much changed by spin–orbit coupling and by correlation, which are left out, so these figures are only a rough guide wherever those bands reach the Fermi level.", "The remaining notes are on the crystal's structure and ground state.", "Few compounds of Pa have been made, so a missing competing phase is likelier than usual.", "DFT can miss strong correlation in the 5f bands of protactinium, so the real states at the Fermi level may be quite different."], "values": {"plasma_frequency_eV": 4.76, "rms_fermi_velocity_1e5_m_per_s": 4.18, "resistivity_times_mean_free_path_1e-16_ohm_m2": 9.7, "lowest_plasma_frequency_eV": 3.59, "highest_plasma_frequency_eV": 5.25, "resistivity_times_mean_free_path_along_best_axis_1e-16_ohm_m2": 8.17, "resistivity_times_mean_free_path_along_worst_axis_1e-16_ohm_m2": 15.5}, "structure": {"cell": {"a": 4.035, "c": 3.925}, "sites": [["Pa", "1a", 0, 0, 0], ["Si", "2d", "1/3", "2/3", 0.5]], "relaxed_in": "r²SCAN", "starting_structure": "a calculated one, made by putting other elements into a structure from the Materials Project or the Crystallography Open Database and relaxing it with the learned potential PET-OMat"}, "ground_state": {"method": "r²SCAN", "program": "dft", "energy_above_hull_meV_per_atom": 0, "magnetic_order": "none"}, "notes_on_the_results": {"notes": ["The plasma frequency is 5.25 eV in the ab plane and 3.59 along c, with a root mean square of 4.76. On their own k-mesh, these sums have 0.91 states per eV and atom at the Fermi level.", "The resistivity times λ is 8.17 × 10⁻¹⁶ Ω m² in the ab plane and 15.5 along c, with a harmonic mean of 9.70."]}, "run_times": {"this_property": ["r²SCAN single point with band energies, 6 runs (3 atoms, 10×10×10 k-mesh): from 9 s (bands at 133 k-points) to 13 s (bands at 672 k-points) on 4 vCPUs (Intel Xeon), summing to 70 s.", "r²SCAN single point with band energies (3 atoms, 10×10×10 k-mesh, bands at 1,734 k-points): 8 s on 16 vCPUs (Intel Xeon).", "BoltzTraP2, band interpolation and Boltzmann transport, 4 runs (3 atoms, 6 bands): from 10 s (133 irreducible k-points) to 38 s (1,734 irreducible k-points) on 4 vCPUs (AMD EPYC), summing to 70 s.", "Together these used 11 vCPU-minutes."]}}